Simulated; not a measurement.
{"material": "amorphous As₁₃Sb₁₀Te₇₇", "family": "selector and phase-change alloys", "design": {"base": "Te", "second": "Sb", "second_percent": 10, "third": "As", "third_percent": 13, "fourth": null, "fourth_percent": 0}, "nominal_atomic_percent": {"As": 13.0, "Sb": 10.0, "Te": 77.0}, "method": "One cell of this glass. A learned potential (a NEP) made a melt of about 100 atoms at 1400 K. The DFT code then cooled it on r²SCAN+rVV10's own forces, from 1200 to 300 K at 14 K/ps under 0.3 GPa, at Γ, with large-core PAW datasets, a cutoff of 300 eV, a smearing of 0.15 eV, steps of 12 fs and a loose convergence of the electrons. It then relaxed the atoms and the volume at 0 K, with its usual datasets. One cell's values scatter about the glass's. The load was chosen to bring six trial glasses near their measured densities when a learned potential cooled them. So fast a quench leaves more disorder than a real glass has, and the composition may really crystallise or unmix. The DFT code calculated the cells in r²SCAN+rVV10 at Γ, without spin. A cell counts as relaxed if no force is over 0.15 eV/Å. A learned potential proposes how the ions follow a strain or a field, and directions in which it slides are pinned. That can leave one cell's modulus a fifth too high. The moduli are Voigt's averages, an upper bound. Neighbours are counted within 0.4 Å of the sum of their covalent radii but not across four-membered rings, and their means are over the atoms. The mean bond length averages each kind of bond's median. The formation energy is from the elements' crystals, in the same build and at the same cutoff but on their own k-meshes, with no correction. The electrons' responses are plain r²SCAN's. ε∞ and the Born charges are by perturbation theory, on a shifted 2×2×2 mesh. The spectrum is the DFT code's, of independent electrons on a 2×2×2 mesh, with the empty bands raised by HSE06's shift. Tauc's line is fitted where α is 100,000 to 400,000 per cm. The index is at 1550 nm, from that spectrum alone. The index leaves out the defects' absorption, below the Tauc gap or under 0.25 eV in r²SCAN. From that cut up to the foot of the range of Tauc's fit, or to 0.2 eV above the cut if that is higher, ε₂ is capped by a curve of Tauc's form, (1 − cut/E)², which is scaled to meet the spectrum there, so that ε₂ falls to zero with no step. That shape is a choice. The cut, and the share of ε₂ that the cap keeps, are the whole glass's. A nearly gapless cell's index can be a fifth from the others'. In plain r²SCAN this cell's gap is 0.63 eV at Γ, but 0.54 eV on the spectrum's mesh, so a gap at Γ overstates its band gap.", "check_against_measurements": "None of these values has been checked against measurements.", "atoms_in_the_cell": {"As": 12, "Sb": 10, "Te": 75}, "density_g_per_cm3": 5.604, "youngs_modulus_gpa": null, "mean_coordination": 2.371, "mean_bond_length_angstrom": 2.788, "formation_energy_ev_per_atom": 0.086, "static_dielectric_constant": 29.179, "refractive_index": 4.665, "tauc_gap_ev": 0.66, "bulk_modulus_gpa": null, "shear_modulus_gpa": null, "electronic_dielectric_constant": 17.594, "hse06_gap_between_levels_at_gamma_ev": 0.929, "failures": [], "structure_relaxed_by_dft": {"cubic_cell_side_angstrom": 15.129, "positions_angstrom": {"As": [[1.165, 10.95, 0.263], [0.461, 5.707, 5.016], [14.884, 2.382, 2.801], [13.348, 3.779, 14.817], [9.433, 5.516, 2.875], [0.566, 4.046, 0.526], [7.157, 1.879, 7.483], [11.171, 6.646, 11.859], [8.645, 9.866, 13.853], [0.201, 13.184, 5.044], [4.264, 2.618, 9.723], [13.991, 2.669, 5.099]], "Sb": [[5.484, 14.934, 14.878], [4.659, 10.564, 13.821], [0.615, 5.879, 7.718], [9.443, 4.659, 9.063], [9.545, 1.084, 14.752], [6.639, 11.323, 2.614], [3.743, 11.822, 5.642], [8.087, 9.634, 8.584], [1.79, 14.525, 12.902], [13.299, 8.501, 13.968]], "Te": [[12.193, 6.328, 5.036], [11.945, 6.282, 2.18], [9.891, 8.391, 6.832], [10.027, 11.42, 9.798], [5.785, 8.163, 6.536], [6.97, 12.052, 7.478], [9.83, 13.733, 13.141], [5.027, 11.745, 9.368], [4.064, 3.671, 13.515], [13.928, 9.837, 1.177], [10.205, 4.116, 4.959], [10.092, 11.181, 0.553], [2.337, 8.8, 14.286], [8.852, 11.469, 4.333], [11.485, 14.795, 4.27], [9.931, 0.616, 10.119], [0.012, 8.636, 7.473], [4.507, 14.32, 12.305], [3.138, 10.022, 8.099], [7.647, 5.421, 13.334], [6.542, 8.941, 0.127], [10.316, 4.232, 11.774], [1.667, 11.211, 3.904], [0.115, 6.453, 1.528], [3.031, 1.741, 4.385], [3.851, 12.221, 0.766], [1.337, 14.479, 10.095], [8.463, 3.787, 1.178], [12.568, 2.227, 1.705], [14.565, 12.091, 7.329], [8.779, 14.702, 1.854], [7.496, 12.105, 12.93], [7.66, 7.259, 11.09], [11.959, 10.63, 12.689], [0.27, 8.739, 10.739], [14.168, 13.88, 0.945], [5.039, 8.094, 10.87], [4.289, 4.774, 8.11], [3.07, 6.062, 4.563], [1.265, 2.81, 6.225], [7.891, 6.341, 6.143], [3.476, 3.994, 2.671], [10.862, 7.089, 14.475], [4.924, 0.667, 8.154], [3.348, 5.961, 10.608], [7.194, 14.681, 5.295], [0.997, 0.009, 2.485], [12.879, 14.888, 12.892], [13.445, 0.318, 6.14], [1.422, 4.82, 13.212], [1.875, 11.015, 10.595], [13.553, 3.567, 10.352], [5.242, 6.068, 14.552], [1.611, 2.092, 9.99], [0.414, 11.995, 13.04], [12.834, 9.902, 10.1], [12.711, 12.657, 2.962], [13.149, 4.775, 7.811], [10.551, 12.856, 7.499], [7.105, 1.736, 13.522], [13.844, 5.923, 11.727], [5.115, 9.252, 3.995], [7.689, 1.739, 3.359], [7.328, 3.008, 9.909], [2.67, 7.538, 1.917], [2.228, 14.218, 6.41], [10.663, 2.323, 8.008], [3.342, 1.71, 0.326], [5.243, 13.625, 3.63], [6.102, 3.639, 5.821], [12.203, 10.971, 6.383], [10.009, 9.483, 2.753], [12.576, 14.741, 10.164], [14.701, 8.215, 4.692], [14.523, 2.052, 13.161]]}}, "notes_on_the_results": {"why_null": "Values of youngs_modulus_gpa, bulk_modulus_gpa and shear_modulus_gpa that aren't known to be sound are left out."}, "run_times": ["melt and quench on a learned NEP in LAMMPS, and an anneal on PET-MAD-S 1.6, of which only 4 hot melts are used here, 6 runs (97 to 103 atoms): 1,175 to 2,290 s each on 4 vCPUs (AMD EPYC).", "r²SCAN+rVV10 dynamics in the DFT code, for one of a quench's four stages, 16 runs (97 to 103 atoms): 169 to 363 s each on one H100.", "r²SCAN+rVV10 relaxation, 4 runs (97 to 103 atoms): 213 to 341 s each on 8 vCPUs (Intel Xeon).", "r²SCAN optical spectrum and HSE06 levels in the DFT code, 4 runs (97 to 103 atoms): 224 to 979 s each on 16 vCPUs (Intel Xeon).", "r²SCAN+rVV10 elastic constants in the DFT code, with the ions' moves proposed by the learned potential PET-MAD-S 1.6, 4 runs (97 to 103 atoms): 243 to 1,030 s each on 16 vCPUs (AMD EPYC, Intel Xeon).", "r²SCAN response to a field in the DFT code, 2 runs (97 to 103 atoms): 28 to 47 s each on one H100.", "r²SCAN+rVV10 force constants in the DFT code, along moves proposed by the learned potential PET-MAD-S 1.6, 2 runs (97 to 103 atoms): 139 to 142 s each on 16 vCPUs (AMD EPYC)."]}